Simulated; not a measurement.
{"formula": "CuAu5Bi4", "space_group": "I4", "property": "plasma frequency and Fermi velocity", "method": {"name": "r²SCAN", "program": "The DFT code and BoltzTraP2 26.3.1", "known_error": "In our tests on 28 metals, its plasma frequencies missed the measured ones by 13% in the median and were mostly too high, most of all in the magnets Fe and FeSn, at 1.7 and 2.6 times the measured."}, "notes": ["BoltzTraP2 interpolated the bands from 1155 irreducible k-points. The sums over the Fermi surface are at 300 K, without spin–orbit coupling. The plasma frequency is Drude's, unscreened. All electrons are taken to have one mean free path λ, which isn't calculated. Correlations that make electrons heavier are left out."], "values": {"plasma_frequency_eV": 5.33, "rms_fermi_velocity_1e5_m_per_s": 7.57, "resistivity_times_mean_free_path_1e-16_ohm_m2": 13.9, "lowest_plasma_frequency_eV": 4.89, "highest_plasma_frequency_eV": 6.1, "resistivity_times_mean_free_path_along_best_axis_1e-16_ohm_m2": 10.9, "resistivity_times_mean_free_path_along_worst_axis_1e-16_ohm_m2": 16.2}, "structure": {"cell": {"a": 8.662, "c": 6.038}, "sites": [["Cu", "2a", 0, 0, 0], ["Au", "2a", 0, 0, 0.4482], ["Au", "8c", 0.0704, 0.7602, 0.746], ["Bi", "8c", 0.0536, 0.7027, 0.2281]], "relaxed_in": "r²SCAN", "starting_structure": "a calculated one from the Alexandria database"}, "ground_state": {"method": "r²SCAN", "program": "dft", "energy_above_hull_meV_per_atom": 54, "magnetic_order": "none"}, "notes_on_the_results": {"notes": ["The plasma frequency is 4.89 eV in the ab plane and 6.10 along c, with a root mean square of 5.33. On their own k-mesh, these sums have 0.43 states per eV and atom at the Fermi level.", "The resistivity times λ is 16.2 × 10⁻¹⁶ Ω m² in the ab plane and 10.9 along c, with a harmonic mean of 13.9."]}, "run_times": {"this_property": ["r²SCAN single point with band energies, 8 runs (10 atoms, 256 k-points): from 17 s (bands at 50 k-points) to 56 s (bands at 320 k-points) on 16 vCPUs (AMD EPYC), summing to 5.1 min.", "BoltzTraP2, band interpolation and Boltzmann transport, 4 runs (10 atoms, 6 bands): from 5 s (50 irreducible k-points) to 17 s (1,155 irreducible k-points) on 4 vCPUs (AMD EPYC), summing to 40 s.", "Together these used 85 vCPU-minutes."]}}